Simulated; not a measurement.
{"formula": "Gd5In3", "space_group": "I4/mcm", "property": "relaxed structure and formation energy", "method": {"name": "r²SCAN", "program": "dft", "known_error": "On alloys and other crystals with few anions or none in our tests, it missed measured formation enthalpies by 0.05 eV per atom and volumes by 1.5% on average. Its competing phases and elements may have used any of our builds. Put on one zero, their energies agreed within 0.13 meV per atom in nine of ten, but about one magnetic run in fifty ended in another state."}, "notes": ["A learned potential took the relaxation's first steps, and DFT finished it. No distortion of lower symmetry was looked for, except any that an order of spins or orbitals brings, so the crystal may be unstable against one.", "The hull is built from a list of measured and predicted phases of these elements, in the same method. Most of those were relaxed by a learned potential and then loosely by DFT, which in a few left the potential's cell as it was.", "The states at the Fermi level are averaged over about 0.1 eV.", "A label such as Gd1 counts that element's sites, in the structure's order.", "The formation energy is relative to ferromagnetic hcp Gd and tetragonal In.", "r²SCAN can choose the wrong magnetic order in a metal."], "caution": "Some of these results are doubtful; see the notes after them.", "structure": {"cell": {"a": 12.37, "c": 6.105}, "sites": [["Gd", "4b", 0, 0.5, 0.25], ["Gd", "16k", 0.0822, 0.219, 0], ["In", "4a", 0, 0, 0.25], ["In", "8h", 0.1617, 0.6617, 0]], "relaxed_in": "r²SCAN", "before_relaxation": {"source": "a calculated one from the Open Quantum Materials Database", "space_group": "I4/mcm", "cell": {"a": 12.371, "c": 6.028}, "sites": [["Gd", "4b", 0, 0.5, 0.25], ["Gd", "16k", 0.0833, 0.22, 0], ["In", "4a", 0, 0, 0.25], ["In", "8h", 0.1618, 0.6618, 0]]}}, "values": {"formation_energy_eV_per_atom": -0.505, "energy_above_hull_meV_per_atom": 9, "cohesive_energy_eV_per_atom": 3.92, "band_gap_eV": 0.0, "states_at_fermi_level_per_eV_per_atom": 0.79, "unenhanced_sommerfeld_coefficient_mJ_per_K2_per_mol_of_atoms": 1.87, "density_g_per_cm3": 8.04, "volume_Å3_per_atom": 29.19, "magnetic_order": "antiferromagnetic", "kind_of_order_is_decided_in_this_method": true, "net_moment_μB_per_formula_unit": 0.0, "dimensions_of_bonding": 3, "is_polar": false, "nearest_neighbours_Å": {"Gd–Gd": 3.05, "In–In": 3.05, "Gd–In": 3.21}, "neighbours": {"Gd1": "10 Gd (2 at 3.05 and 8 at 3.93 Å) and 4 In at 3.21 Å", "Gd2": "6 In at 3.25 to 3.53 Å and 7 Gd at 3.48 to 3.93 Å", "In1": "2 In at 3.05 Å and 8 Gd at 3.27 Å", "In2": "10 Gd at 3.21 to 3.53 Å"}, "lowest_mixture_of_other_formulas": [{"formula": "Gd2In", "space_group": "P6_3/mmc", "share_of_atoms": 0.75, "formation_energy_eV_per_atom": -0.482, "structure_is_from": "the Materials Project"}, {"formula": "GdIn", "space_group": "P4/mmm", "share_of_atoms": 0.25, "formation_energy_eV_per_atom": -0.611, "structure_is_from": "the Materials Project"}], "energy_above_that_mixture_meV_per_atom": 9}, "notes_on_the_results": {"notes": ["Another structure of this formula, one built by analogy with a form of Gd₅Ga₃, in space group P4/ncc, lies 24 meV per atom above the crystal.", "The relaxed crystal is itself among the listed phases, one built by analogy.", "In its magnetic order, a distortion strains the crystal by up to 0.2% and shifts atoms by up to 0.01 Å, which is averaged out in the structure that is given."]}, "run_times": {"relaxation_and_ground_state": ["r²SCAN single point (16 atoms, 24 k-points, spin-polarised): 26 s on 4 vCPUs (AMD EPYC).", "r²SCAN single point, 80 runs (spin-polarised): from 19 s to 4.5 min (both of those: 16 atoms, 160 k-points, light settings) on 16 vCPUs, summing to 1.8 h.", "r²SCAN relaxation, 2 runs (spin-polarised): 27 s (16 atoms, 81 k-points, 4 steps) and 63 s (32 atoms, 48 k-points, 6 steps) on 16 vCPUs (AMD EPYC).", "r²SCAN single point with band energies (32 atoms, 96 k-points, bands at 76 k-points, spin-polarised): 3.0 min on 16 vCPUs (AMD EPYC).", "Together these used 30 vCPU-hours."]}}